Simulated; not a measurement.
{"formula": "CaHfS3", "space_group": "Pnma", "property": "point defect", "of": {"defect": "interstitial Hf"}, "method": {"name": "HSE06 supercell at one k-point, with the atoms held where r²SCAN left them after a search in PBEsol, and corrected for its size", "program": "VASP 6.6.1, with our DFT code for the band gap and the permittivities, and pydefect 0.10.1 for the correction", "known_error": "This sort of defect wasn't checked systematically, but donors' levels deeper than 0.1 eV were 0.3 eV from measured ones on average, and anion vacancies' 0.5 eV."}, "notes": ["Charges from +4 to 0 were calculated, in a supercell of 60 atoms whose images lie 9.6 Å apart. There, at one mean-value k-point, away from Γ, VASP relaxed 14 defect structures with PBEsol, and then, with r²SCAN, the best at each charge that the defect held. A relaxation stops, often at its first step in the second functional, once it is predicted to gain under 4 meV more in the first or 8 meV in the second, and that gain is counted. One that runs out of steps may have up to 50 meV left. The size correction (after Kumagai and Oba) uses a static permittivity of 32 to 34 by axis.", "Where Hf has a partly filled d or f shell, its levels are less sure, since its structures and spins come from semilocal functionals, and a hybrid too can misplace such a shell.", "Each charge's spin was chosen at a k-point that splits degenerate levels, and in PBEsol unless another came close there, so a higher one may be the true one. Only its likeliest places were calculated, so a lower one may have been missed. Only the nearest neighbours are listed, so longer bonds may be left out.", "The remaining notes are on the crystal's structure and ground state.", "The gap in r²SCAN is typically 20 to 30% too narrow, by our tests."], "caution": "Some of these results are doubtful; see the notes after them.", "values": {"host_band_gap_eV": 2.34, "stable_charges": [4, 3, 2, 1, 0], "further_charges_may_be_stable": true, "transition_levels": [{"charges": "+4/+3", "above_valence_band_eV": 1.64, "below_conduction_band_eV": 0.7}, {"charges": "+3/+2", "above_valence_band_eV": 1.86, "below_conduction_band_eV": 0.48}, {"charges": "+2/+1", "above_valence_band_eV": 2.15, "below_conduction_band_eV": 0.19}, {"charges": "+1/0", "above_valence_band_eV": null, "below_conduction_band_eV": null}]}, "structure": {"cell": {"a": 6.999, "b": 9.562, "c": 6.533}, "sites": [["Ca", "4c", 0.0908, 0.25, 0.4681], ["Hf", "4a", 0, 0, 0], ["S", "4c", 0.4672, 0.25, 0.622], ["S", "8d", 0.1911, 0.5616, 0.6841]], "relaxed_in": "r²SCAN", "starting_structure": "a calculated one from the Materials Project"}, "ground_state": {"method": "r²SCAN", "program": "our DFT code", "energy_above_hull_meV_per_atom": 30, "magnetic_order": "none"}, "notes_on_the_results": {"notes": ["VASP then ran HSE06 on six of the defect's structures and on the perfect cell, with the atoms held. Those are the states that were stable in r²SCAN or might become so, with any other spin that lay lowest in PBEsol but that neither of the two could hold, and the hybrid hasn't tested any other charge. The valence-band top is the perfect cell's highest level, moved by r²SCAN's step from its k-point to the true top, and the gap of 2.3 eV is HSE06's by our DFT code. These values leave out spin–orbit coupling, which narrows the ground state's gap by 0.06 eV.", "As the Fermi level rises through the gap, the defect's charge goes from +4 to +3, then +2, then +1, then 0. (+4/+3) lies 1.64 eV above the valence-band top and 0.70 eV below the conduction-band bottom. (+3/+2) lies 1.86 eV above the valence-band top and 0.48 eV below the conduction-band bottom. (+2/+1) lies 2.15 eV above the valence-band top and 0.19 eV below the conduction-band bottom. (+1/0) isn't settled: at a charge of 0, a further electron may well be held like the one before it, but this method can't show by how much. It isn't known whether the defect can turn negative.", "Counting from the valence-band top, the study from r²SCAN's energies, in the same gap, has (+4/+3) at 1.57 eV; (+3/+2) unsettled at 1.86 eV; (+2/+1) at 2.13 eV; (+1/0) at 2.32 eV. That study's energy at a charge of +3 isn't plain r²SCAN's, whose self-interaction tends to spread a carrier. The trapped electron's energy is taken from its orbital, as calculated in the same structure without that carrier. Not all of that study's levels are settled.", "At a charge of +4, it has 4 S at 2.32 to 2.51 Å, and one Ca atom has moved 0.7 Å away from it. At a charge of +3, with one unpaired electron and 79% of the atoms' spin on two Hf, it has 5 S at 2.36 to 2.84 Å, and one Ca atom has moved 0.7 Å away from it. At a charge of +2, it has 5 S at 2.37 to 2.67 Å, and one Ca atom has moved 0.7 Å away from it. At a charge of +1, with one unpaired electron and 69% of the atoms' spin on two Hf, it has 5 S at 2.42 to 2.83 Å, and one Ca atom has moved 0.7 Å away from it.", "With self-interaction taken out, the study in r²SCAN traps an electron 0.77 eV from the conduction-band bottom, at a charge of +3. Methods can differ by half an eV or more on such a carrier, even on one structure.", "These further numbers aren't settled. By HSE06's own states, at +4, +3, +2, +1 and 0, (+1/0) lies 0.07 eV inside the conduction band.", "In r²SCAN another spin lay about as low at a charge of +2. The hybrid may not have been run with that spin, so such a charge may be more stable than it seems here.", "The charge +3 is stable by only 0.11 eV, which is within this method's error, so it may not be stable at all."]}, "run_times": {"this_property": ["Our DFT code, r²SCAN single point (20 atoms, 24 k-points): 15 s on 4 vCPUs (AMD EPYC).", "Our DFT code, HSE06 single point with band energies (20 atoms, 24 k-points, bands at 4 k-points): 3.3 min on 16 vCPUs (AMD EPYC).", "Our DFT code, r²SCAN single point with band energies (20 atoms, 54 k-points, bands at 4 k-points): 21 s on 4 vCPUs (AMD EPYC).", "Our DFT code, r²SCAN DFPT Γ-point phonons, permittivity and Born charges with their ground state (20 atoms, 36 k-points, further k-points of its own for the field's response): 2.5 min on 16 vCPUs (AMD EPYC).", "pydefect, finite-size charge corrections, 29 runs: 2 to 6 s each on 4 vCPUs (AMD EPYC), summing to 88 s.", "Its runs, timed or not, include those on the perfect crystal, and the semilocal search for the defect's structures."]}}